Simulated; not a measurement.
{"formula": "Sr2RhCu3Sb4", "space_group": "P-4m2", "property": "Bader charges", "method": {"name": "r²SCAN, with Bader's analysis of the density", "program": "our DFT code", "known_error": "In our tests on over 100 crystals, our DFT code's and VASP's mean charges of an element differed by 0.01 e in the median, and by about 0.3 e at most, in perchlorates, where our DFT code's match a calculation with all the electrons."}, "notes": ["Sites are numbered by element in the order of the structure's list, and are given only where an element's atoms differ by 0.05 e or more.", "A Bader charge is not an oxidation state: in a salt it's usually smaller, and in an alloy it also counts how the atoms share the space.", "Our own script averages the atoms' charges, and gives any maximum of the density on a bond between two like atoms of a non-metal or metalloid to those atoms.", "Electrons between the atoms, as in an electride, count as an atom's unless the density has a maximum there.", "The values leave out spin–orbit coupling."], "values": {"mean_charges_e": {"Sr": 1.42, "Rh": -0.74, "Cu": -0.16, "Sb": -0.41}, "charges_of_unlike_sites_e": {"Cu1": -0.07, "Cu2": -0.2}, "mean_basin_volumes_Å3": {"Sr": 19.3, "Rh": 22.4, "Cu": 16.6, "Sb": 28.3}}, "structure": {"cell": {"a": 4.628, "c": 10.464}, "sites": [["Sr", "2g", 0, 0.5, 0.2397], ["Rh", "1a", 0, 0, 0], ["Cu", "1b", 0.5, 0.5, 0], ["Cu", "2g", 0, 0.5, 0.6295], ["Sb", "1c", 0.5, 0.5, 0.5], ["Sb", "1d", 0, 0, 0.5], ["Sb", "2g", 0, 0.5, 0.8765]], "relaxed_in": "r²SCAN", "starting_structure": "a calculated one from the Alexandria database"}, "ground_state": {"method": "r²SCAN", "program": "our DFT code", "energy_above_hull_meV_per_atom": 121, "magnetic_order": "none"}, "run_times": {"this_property": ["Our DFT code, r²SCAN single point with Bader charges (10 atoms, 384 k-points): 78 s on 4 vCPUs (Intel Xeon)."]}}